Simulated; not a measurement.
{"formula": "NaCuF5", "space_group": "C2/c", "property": "altermagnetism and spin splitting", "method": {"name": "r²SCAN", "program": "dft", "known_error": "Its classing of a given order agreed with a second analysis for all 137 antiferromagnets in our tests, and r²SCAN overstated the largest splitting by 40% in the one metal that we set against photoemission (Yang et al., arXiv:2405.12575)."}, "notes": ["These values belong to the calculated collinear order, which may well not be the real one, and another order would have others.", "In the calculated order, spins are opposed in all of the Cu–Cu pairs at 3.80 Å and in none at 5.33 Å. The real crystal's pattern can be another.", "The remaining notes are on the crystal's structure and ground state.", "r²SCAN can choose the wrong magnetic order, or give one to a crystal that really has none."], "caution": "Some of these results are doubtful; see the notes after them.", "values": {"is_altermagnet": true, "largest_spin_moment_within_a_sphere_μB": 0.41, "wave_type": "d", "mean_splitting_in_the_top_1_eV_of_filled_states_eV": 0.012, "mean_splitting_in_the_bottom_1_eV_of_empty_states_eV": 0.029, "largest_splitting_in_those_filled_states_eV": 0.094, "is_clearly_below_other_sorts_of_order": false, "best_other_order_less_best_altermagnet_meV_per_magnetic_atom": -0.1}, "structure": {"cell": {"a": 8.756, "b": 6.063, "c": 7.594, "beta": 115.1}, "sites": [["Na", "4e", 0, 0.4663, 0.25], ["Cu", "4a", 0, 0, 0], ["F", "4e", 0, 0.0501, 0.25], ["F", "8f", 0.0456, 0.284, -0.0031], ["F", "8f", 0.2154, 0.0625, 0.6136]], "relaxed_in": "r²SCAN", "starting_structure": "a calculated one from the Alexandria database"}, "ground_state": {"method": "r²SCAN", "program": "dft", "energy_above_hull_meV_per_atom": 30, "magnetic_order": "antiferromagnetic"}, "notes_on_the_results": {"notes": ["It is an altermagnet, of d-wave type. No translation or inversion takes one spin's atoms to the other's, but a twofold rotation does. So the two spins' bands are split, with a sign that changes across two surfaces through Γ. Of the orders that were searched, the best that isn't an altermagnet lies within 0.5 meV per Cu of it, which is too close to rank. That compares the best order of each sort on the structure and k-points of the search's rougher runs, and so leaves out what each gains by relaxing. An order that alternates from cell to cell is no altermagnet. For each of the 5 distinct ways to double the cell, the one that is most like this order was also run, with no atom moved from this order's own relaxed structure. The lowest of those, which alternates across the (110) planes, lies within 0.5 meV per Cu of it, which is too close to rank. The energy that is given for the best other order counts the lowest of the doubled cells too.", "The splittings leave out spin–orbit coupling, and are between each band and the same band of the other spin at its k-point. A mean splitting is over a mesh of 1,009 k-points that is skewed to keep off the planes where symmetry allows no splitting. The largest splitting found in the top 1 eV of the filled states is 0.094 eV, between −1.07 and −0.98 eV from the valence top, at the zone-boundary point k = (0.5, 0.5, −0.5). Bands are paired in order of energy, which understates a splitting where they cross. Here k is in the reciprocal axes of the conventional cell.", "The remaining notes are on the crystal's structure and ground state.", "Without a U, the gap in r²SCAN of a compound with moments on an open d shell can be several times too narrow."]}, "run_times": {"this_property": ["r²SCAN single point with band energies (14 atoms, 245 k-points, bands at 504 k-points, spin-polarised): 46 s on 16 vCPUs (Intel Xeon).", "r²SCAN single point, 6 runs (spin-polarised): from 14 s to 48 s (both of those: 28 atoms, 64 k-points) on 16 vCPUs (Intel Xeon), summing to 2.9 min.", "Together these used 59 vCPU-minutes."]}}